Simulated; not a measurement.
{"film": "amorphous In–Ga–Zn oxide (In:Ga:Zn = 4:1:1)", "defect": "one added H", "method": "Plane-wave PAW DFT in VASP 6.6.1, with the potentials In_d, Ga_d_GW, Zn, O and H, at 450 eV, in a periodic amorphous cell of about 72 metal atoms, made self-consistent at the one k-point (¼, ¼, ¼). Each run begins with a rough one in PBEsol, which in a charged cell gives a BRMIX warning, as it starts from neutral atoms. Every run is a single point at a structure that r²SCAN relaxed in our DFT code, in a cell that a learned potential had quenched. A defect's structure is a minimum from a search about one site. It needn't be the lowest there, nor its charge the stable one. The cell has one defect for about 100 O, and a uniform background cancels any charge. Its O are matched to the perfect film's by the least movement, which also names any vacant site, and a distance from the defect is from the nearest of that site and its H. r²SCAN and LAK are meta-GGAs, and HSE06 is a screened hybrid. A quadrupole coupling, as NMR sees it, is C_Q = eQV_zz/h, where V_zz is the largest principal value in size of the electric field gradient at the nucleus, with the atoms at rest and no spin. η is that tensor's asymmetry, from 0 to 1, and near 1 the sign of C_Q means little. Q is 2.85783 for ²H, −25.58 for ¹⁷O, 772 for ¹¹⁵In, 107 for ⁷¹Ga and 122 for ⁶⁷Zn, in mb (Pyykkö, Mol. Phys. 116, 1328, 2018), the last good to 8%. The cores are frozen, so their polarisation is left out. The atoms described are any H, any hydroxyl's O, the nearest metal to any H on metal and, where electrons are trapped, the nearby metal or pair of metals whose spheres gain most s electrons in r²SCAN. Beside an H, those must also match the metals that hold the electrons in our DFT code. If that leaves no O or no metal, the most changed one is added, which is that within 4 Å whose 1s level the defect moves most, up or down. In, Ga and Zn count as bonded to O within 2.65, 2.35 and 2.5 Å, and to H within 2.45, 2.2 and 2.25, and H to O within 1.3.", "film's_making": "The film is modelled by 7 cubic, periodic and stoichiometric cells of 174 atoms, with no surface and no hydrogen of their own. A learned potential cooled each from a melt, at 10 K/ps from 1,900 to 700 K, at no pressure. 1 more of this film's cells was dropped for beginning to crystallise. r²SCAN relaxed the cells to zero pressure, though a cube keeps a shear stress of about 1 GPa, and aged them: it put a vacancy (neutral, and +2) or a proton at each O, or a hydride beside each metal atom, relaxed, undid that and relaxed again, and kept any form that was over 0.04 eV lower with no O–O or metal–metal bond. A wider search can still find lower ones. A sputtered or ALD film isn't made so, and its structure may differ.", "known_errors": "Against PySCF's r²SCAN with all electrons in 11 small molecules, the gradients at In, Ga and Zn were on average 10 to 12% too small with the usual potentials, and 2 to 4% with semicore ones, which free the next s and p shells. With either they were about 4% too small at O, and 3% too large at H. In four cells of amorphous InGaZnO₄, semicore potentials raised In's by 10%, Ga's by 9% and Zn's by 4%. No value here is corrected for that. In five defects' cells with the usual potentials, a cutoff of 600 eV or four k-points moved an element's in r²SCAN by under 1% on average. No larger cell was tried, and no second code has repeated a film.", "lab_check": "Against seven measured couplings of Zn, Ga and O in crystalline oxides and hydroxides, r²SCAN's median miss was 20%, which misses our bar of 15%, LAK's 20% and HSE06's 18%. r²SCAN's were 20 to 26% too small at three Ga, 43% at the one Zn, and up to 17% too large at three O. With semicore potentials, which we tried afterwards, its median miss was 18%. We found none at In or H, or in a film.", "series": "Quadrupole couplings: added H atoms in amorphous In–Ga–Zn oxide (In:Ga:Zn = 4:1:1)", "cell": {"name": "cell 1, site 126", "atoms_with_no_defect": "In48 Ga12 Zn12 O102", "side_Å": 13.16, "film's_density_g/cm³": 6.37}, "charge": "−1", "hydrogen_is": "a hydroxyl", "atoms_within_4_Å_of_the_defect_or_described_below,_by_their_numbers_in_this_cell,_xyz_in_Å": "H 174: 0.00 0.00 0.00; O 109: 0.72 0.27 0.58; O 77: -2.24 -0.25 -0.18; Ga 49: 2.46 0.33 -0.01; Zn 60: -1.52 -0.31 -2.19; In 27: 0.03 0.73 2.63; O 157: 0.05 -1.34 -2.44; O 126: -1.19 2.25 1.72; O 101: -1.02 -1.04 2.73; O 155: 0.42 -2.93 1.06; Zn 70: -2.68 1.64 -0.15; In 13: 0.28 -2.98 -1.01; O 135: 2.61 0.51 -1.81; O 73: 2.33 -2.37 -0.96; Zn 65: -0.37 3.46 0.37; O 79: 1.39 3.23 -0.27; In 31: -2.74 -1.41 1.74; O 173: 3.43 -0.81 1.09; In 29: 2.19 -2.26 1.94; In 36: 1.36 1.87 -3.09; O 127: -2.25 1.28 -2.88; O 141: 1.73 1.90 2.90; O 150: 1.53 -0.91 3.45; In 47: 2.40 -1.42 -2.82", "about_this_form": ["In r²SCAN this form's highest filled level lies over the conduction edge or within 0.3 eV of it, so in a larger cell the band may take its electrons.", "Its H is bonded as at charge +1, and metals nearby trap the two further electrons. Except in Ga-rich films with no In, such forms nearly always lie over their site's form at +1 in HSE06, even with the Fermi level at the conduction edge."], "nuclei": [{"nucleus": "²H of atom 174", "is": "a hydroxyl's H", "neighbours_(and_how_many_O_each_metal_has)": "nearest O at 0.967 and 2.26 Å; its O has Ga at 1.84 Å (4 O), In at 2.20 Å (6 O)", "C_Q_MHz": {"r²SCAN": 0.295, "LAK": 0.295, "HSE06": 0.296}, "η": {"r²SCAN": 0.06, "LAK": 0.06, "HSE06": 0.06}}, {"nucleus": "¹⁷O of atom 109", "is": "a hydroxyl's O", "neighbours_(and_how_many_O_each_metal_has)": "Ga at 1.84 Å (4 O), In at 2.20 Å (6 O); H at 0.967 Å", "from_the_defect_Å": 0.97, "in_the_perfect_film": "Ga at 1.80 Å (4 O), Zn at 1.97 Å (4 O), In at 2.13 Å (6 O)", "moved_from_there_Å": 0.21, "in_the_perfect_film_in_r²SCAN": {"C_Q_MHz": 4.67, "η": 0.3}, "C_Q_MHz": {"r²SCAN": -7.32, "LAK": -7.46, "HSE06": 7.4}, "η": {"r²SCAN": 0.97, "LAK": 0.89, "HSE06": 1.0}}, {"nucleus": "¹¹⁵In of atom 36", "is": "a metal with a share of the trapped electrons", "neighbours": "O at 2.25, 2.25, 2.30 and 2.39 Å; nearest metal In at 3.01 Å", "from_the_defect_Å": 3.86, "in_the_perfect_film": "O at 2.09, 2.14, 2.16, 2.18 and 2.21 Å; nearest metal In at 3.30 Å", "moved_from_there_Å": 0.28, "s_electrons_gained_in_r²SCAN": 0.19, "in_the_perfect_film_in_r²SCAN": {"C_Q_MHz": 125, "η": 0.36}, "C_Q_MHz": {"r²SCAN": 175, "LAK": 184, "HSE06": 185}, "η": {"r²SCAN": 0.77, "LAK": 0.85, "HSE06": 0.82}}], "other_atoms_within_4_Å": {"columns": "the atom (and its neighbours), its distance from the defect in Å, C_Q in MHz in the perfect film in r²SCAN, the same here in r²SCAN, LAK and HSE06, and η here in r²SCAN", "rows": ["O 77 (In2Zn2) 2.26 -2.11 -1.71 -1.59 -1.79 0.03", "Ga 49 (4 O) 2.48 24.3 21.7 21.7 22.4 0.68", "Zn 60 (4 O) 2.68 -10.3 -28.7 -29.1 -30.2 0.42", "In 27 (6 O) 2.73 -244 -267 -267 -282 0.45", "O 157 (In3Zn) 2.78 -3.43 3.88 3.63 4.05 0.43", "O 126 (InGaZn2) 3.07 3.65 4.04 3.76 4.22 0.37", "O 101 (In3) 3.09 5.53 5.72 5.33 5.96 0.24", "O 155 (In3) 3.14 6.51 6.26 5.82 6.53 0.24", "Zn 70 (5 O) 3.15 -20.3 -24.0 -24.4 -25.1 0.41", "In 13 (5 O) 3.16 83 85 84 91 0.89", "O 135 (In3Ga) 3.22 -2.51 -2.60 -2.54 -2.68 0.64", "O 73 (In2Ga) 3.46 -3.74 -3.58 -3.45 -3.69 0.79", "Zn 65 (4 O) 3.50 33.0 33.8 34.5 34.3 0.79", "O 79 (InGaZn) 3.52 4.01 3.92 3.76 4.05 0.57", "In 31 (5 O) 3.54 -242 -238 -236 -251 0.84", "O 173 (In2Ga) 3.69 4.95 4.97 4.68 5.20 0.05", "In 29 (5 O) 3.70 -87 84 83 88 0.78", "O 127 (In2Zn2, was In2Zn) 3.87 6.16 2.66 2.52 2.82 0.50", "O 141 (In3) 3.88 5.01 5.09 4.67 5.35 0.36", "O 150 (In4) 3.88 2.61 3.04 2.86 3.17 0.55", "In 47 (6 O) 3.97 161 -231 -230 -243 0.81"]}, "run_times": ["r²SCAN ground state, with core levels and field gradients, in VASP, 2 runs (174 to 175 atoms): 475 to 825 s each on 16 vCPUs (AMD EPYC, Intel Xeon).", "LAK ground state, with core levels and field gradients, in VASP (175 atoms): 1,071 s on 16 vCPUs (Intel Xeon).", "HSE06 ground state, with core levels and field gradients, in VASP (175 atoms): 2,923 s on 16 vCPUs (AMD EPYC)."]}